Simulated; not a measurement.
{"formula": "Hf2Ni2Rh4B", "space_group": "I4/mmm", "property": "optical response and colour of a metal", "method": {"name": "r²SCAN", "program": "dft", "known_error": "In our tests on 21 metals, its reflectance near 633 nm missed the measured one by 4 percentage points in the median, but by 19 to 28 in copper, TiN and AuAl₂, and in an earlier test by 38 in VN."}, "notes": ["The spectrum is that of independent particles, without local fields or spin–orbit coupling. The free electrons' damping isn't calculated, but taken as 0.1 eV. The transitions between bands are smeared by 0.1 eV, and their lifetimes, which would smooth peaks and dips, are left out.", "A reflectance is a flat surface's at normal incidence, and the colour is that of its mirror reflection in daylight. They and ε are means over polarisations. The film is free-standing and has that mean ε, and the sunlight is AM1.5G. The sphere is far smaller than the wavelength, and a value for a range is a mean over photon energy. The dip is the lowest clear local minimum from 390 to 750 nm, and its place is only rough.", "These are the figures of the magnetic order that is given, and can change much with that order. The plasma energy and colour can be far off if the moments are false.", "The lowest plasmon is taken as the first energy at which ε₁ rises through zero with an ε₂ under 2, or under 5 if that zero is sharp. The strongest peak of energy loss can lie far higher. Over 8 eV ε₁ often grazes zero, so the plasmon can be many eV wide, and another zero could have counted. Its energy hasn't been tested against measurement."], "caution": "The crystal's structure or ground state is in some doubt; see the notes after the results.", "values": {"unscreened_plasma_energy_of_free_electrons_eV": 3.14, "least_unscreened_plasma_energy_over_polarisations_eV": 2.67, "polarisation_of_plasmon_and_onset": "across c", "lowest_plasmon_eV": 22.46, "interband_onset_eV": null, "reflectance_percent": {"450 nm": 56, "550 nm": 53, "633 nm": 54, "650 nm": 54}, "permittivity_at_633_nm": {"ε1": 13, "ε2": 28}, "dip_in_reflectance": {"wavelength_nm": 400, "reflectance_percent": 51}, "interband_ε2": {"0.5 eV": 26, "0.75 eV": 22, "1 eV": 14, "1.25 eV": 21, "1.5 eV": 30, "2 eV": 28, "3 eV": 20, "5 eV": 11}, "colour_CIELAB": {"L*": 79, "a*": 0, "b*": -1, "C*": 1}, "sunlight_absorbed_by_an_opaque_piece_percent": 46, "daylight_through_a_10_nm_film_percent": 16, "width_of_hyperbolic_range_eV": 0.0, "absorption_of_a_small_sphere_in_water_um2_per_um3": {"400 to 700 nm": 9.1, "700 to 1350 nm": 2.9}, "mean_interband_ε2_from_800_to_2500_nm": 22}, "structure": {"cell": {"a": 5.646, "c": 7.597}, "sites": [["Hf", "4d", 0, 0.5, 0.25], ["Ni", "4e", 0, 0, 0.2582], ["Rh", "8h", 0.2566, 0.2566, 0], ["B", "2a", 0, 0, 0]], "relaxed_in": "r²SCAN", "starting_structure": "a calculated one from the Alexandria database"}, "ground_state": {"method": "r²SCAN", "program": "dft", "energy_above_hull_meV_per_atom": 0, "magnetic_order": "ferromagnetic"}, "notes_on_the_results": {"notes": ["The free electrons' plasma energy is 3.14 eV (3.4 across c and 2.7 along c). The plasmon is given for light polarised across c, where the crystal conducts best. That polarisation's ε₁ first rises through zero at 0.70 eV, but with an ε₂ of 28 that is too damped to count as a plasmon. The lowest zero that is sharp, or has little loss, is the plasmon at 22.46 eV.", "Up to 8 eV, the mean ε₂ of the transitions between bands has a local peak of 30 at 1.5 eV. For light polarised across c, the ε₂ of the transitions between bands is already over 1 at 0.3 eV, the lowest energy that is looked at, so no onset is given. A clear window, in which it stays under 1 just above the plasmon, is looked for only where the plasmon lies under 5 eV.", "At 633 nm, depending on the polarisation, it reflects 53% across c and 57% along c, a contrast of 5 points by the unrounded values.", "Between 0.5 and 5 eV, a small sphere of it in water absorbs with its most prominent peak at 4.44 eV, where its cross-section for each volume is 44 μm² per μm³ and ε is −1.3 + 9.5i for the polarisation that absorbs most. The sphere's plasmon needs ε₁ near −3.5 and a small ε₂.", "From 4.55 eV to 5.09 eV, ε₁ is negative for one polarisation and positive for another, and that is the widest of several such stretches. But to count as hyperbolic it has to be larger in size than ε₂ in both, and no such range is 0.05 eV wide. Within that stretch it comes nearest at 4.73 eV, where ε is −1.8 + 14i across c and 1.3 + 11i along c.", "The remaining notes are on the crystal's structure and ground state.", "DFT often gives a metal weak moments that the real one lacks, so this one's may not be real."]}, "run_times": {"this_property": ["r²SCAN single point with independent-particle optics (9 atoms, 9×9×9 k-mesh, 159 bands, k·p interpolation between the k-points, spin-polarised): 4.5 min on 4 vCPUs (AMD EPYC)."]}}